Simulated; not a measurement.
{"formula": "CaMg15In4", "space_group": "P4/mmm", "property": "orbital make-up of the electronic states", "method": {"name": "r²SCAN, with Löwdin's projections of the states", "program": "our DFT code", "known_error": "In our tests on 61 crystals, our DFT code and VASP agreed within 0.05 eV on a centre and 1 point on a share nine times in ten, but another choice of orbitals often changes a share by 10 to 60% of itself, and typically moves a centre by 0.1 eV, or by 0.3 for an early metal's d and 0.7 for a metal's p."}, "notes": ["Our DFT code projects the states on free atoms' orbitals, made orthogonal by Löwdin's method, and our own script averages over energy, so counts and shares are approximate.", "A shell's centre is the mean energy of the middle 80% of its filled states, over all its element's atoms, and its marks are the means around their 10% and 90% points. Its count includes its share of the bonds, so a formally empty shell has one too.", "Energies are from the Fermi level, and states are counted down to −17 eV. A shell may have gaps between its marks, so its centre is a mean and needn't be a level. Weight in a distant band can pull a mark far out, and the centre too.", "Densities of states are of both spins, and are converged to about 5%, except beside narrow peaks and in dips. Those at the Fermi level are averaged over about 0.1 eV, so beside a steep edge they take in its tail.", "The empty d shell of Ca is projected on for the shares, and not for the counts.", "The d shell of Ca is wide enough to take in part of the neighbours' states, so its weight at the Fermi level can be too high.", "These states are calculated without spin–orbit coupling, which would split In 5p."], "caution": "Some of these results are doubtful; see the notes after them.", "structure": {"cell": {"a": 4.553, "c": 22.287}, "sites": [["Ca", "1a", 0, 0, 0], ["Mg", "1c", 0.5, 0.5, 0], ["Mg", "2e", 0, 0.5, 0.5], ["Mg", "2h", 0.5, 0.5, 0.2093], ["Mg", "2h", 0.5, 0.5, 0.4024], ["Mg", "4i", 0, 0.5, 0.1112], ["Mg", "4i", 0, 0.5, 0.3049], ["In", "2g", 0, 0, 0.2055], ["In", "2g", 0, 0, 0.4022]], "relaxed_in": "r²SCAN", "starting_structure": "a calculated one from the Alexandria database"}, "values": {"filled_shells": {"In 5s": {"electrons_per_atom": 1.7, "centre_eV": -5.59, "lower_mark_eV": -7.6, "upper_mark_eV": -2.0}, "In 5p": {"electrons_per_atom": 3.6, "centre_eV": -2.46, "lower_mark_eV": -5.1, "upper_mark_eV": -0.5}}, "states_at_the_fermi_level_per_eV_per_atom": 0.45, "mean_states_per_eV_per_atom_in_ranges_from_the_fermi_level": {"−1.5 to 0 eV": 0.4, "−0.3 to 0 eV": 0.41, "0 to 0.3 eV": 0.4, "0 to 1.5 eV": 0.43}, "shares_at_the_fermi_level_percent": {"In 5p": 32, "Ca 3d": 10, "In 5s": 3, "the rest": 55}, "states_at_the_fermi_level_per_eV_per_atom_of_its_element": {"Ca 3d": 0.91, "In 5s": 0.059, "In 5p": 0.71}}, "ground_state": {"method": "r²SCAN", "program": "our DFT code", "energy_above_hull_meV_per_atom": 47, "magnetic_order": "none"}, "notes_on_the_results": {"notes": ["Within 1.5 eV of the Fermi level the density of states, per eV and atom and averaged over about 0.1 eV, is highest (0.53) at +1.40 eV. Within 1.5 eV of the Fermi level it is lowest (0.36) at +0.65 eV.", "The rest of the states lies in shells that aren't named, such as most elements' outer s, or in no orbital, as between the atoms. At the Fermi level it is so large that the named shells are a poor description. Most metals' empty p shells aren't projected on, so their neighbours' counts and shares take in part of that weight."]}, "run_times": {"this_property": ["Our DFT code, r²SCAN single point with density of states, 2 runs (20 atoms, 192 k-points, 675-point k-mesh for the density of states): 55 to 69 s each on 16 vCPUs (Intel Xeon).", "Of these, the runs added for the analysis of the shells (methods run: r²SCAN) used 15 vCPU-minutes.", "Of these, the runs added for the analysis of the Fermi level (methods run: r²SCAN) used 18 vCPU-minutes.", "A calculation may also rest on runs that weren't added for it."]}}